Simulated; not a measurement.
{"formula": "Cs4KCr3Cl12", "space_group": "I4/mmm", "property": "magnetic ground state among collinear orders", "method": {"name": "r²SCAN+U+rVV10 (U = 1 eV on Cr)", "program": "dft", "known_error": "On oxides and halides with a U in our tests, it told rightly whether a magnet has a net moment or is an antiferromagnet in 158 of 184, missed measured ordered moments by 0.3 μB on average, and gave an order to 10 of 11 that really have none. Its competing phases and elements may have used any of our builds. Put on one zero, their energies agreed within 0.13 meV per atom in nine of ten, but about one magnetic run in fifty ended in another state."}, "notes": ["The moments are spins alone, and a site's is that within a sphere whose radius is about 0.4 of its atom's shortest bond.", "A label such as Cr2 counts that element's sites, in the structure's order.", "In our tests on five chlorides and bromides, the gap in r²SCAN with a U was up to 1.5 eV too narrow.", "With a U, an order of the d orbitals can distort a crystal far more than it really does."], "caution": "Some of these results are doubtful; see the notes after them.", "values": {"magnetic_order": "ferromagnetic", "kind_of_order_is_decided_in_this_method": true, "net_moment_μB_per_formula_unit": 11.0, "magnetisation_T": 0.23, "site_moments_μB": {"Cr2": 3.34, "Cr1": 2.93}, "list_of_orders": [{"order": "parallel spins", "energy_meV_per_magnetic_atom": 0}, {"order": "spins opposed in 1/6 of the Cr–Cr pairs at 5.15 Å and 1/3 at 7.28 Å", "energy_meV_per_magnetic_atom": 19.2}, {"order": "spins opposed in 1/3 of the Cr–Cr pairs at 5.15 Å and half at 7.28 Å", "energy_meV_per_magnetic_atom": 38}, {"order": "spins opposed in 1/3 of the Cr–Cr pairs at 5.15 Å and 2/3 at 7.28 Å", "energy_meV_per_magnetic_atom": 39}, {"order": "spins opposed in all of the Cr–Cr pairs at 5.15 Å and none at 7.28 Å", "energy_meV_per_magnetic_atom": 198}]}, "structure": {"cell": {"a": 10.37, "c": 10.238}, "sites": [["Cs", "8f", 0.25, 0.25, 0.25], ["K", "2a", 0, 0, 0], ["Cr", "2b", 0, 0, 0.5], ["Cr", "4c", 0, 0.5, 0], ["Cl", "4d", 0, 0.5, 0.25], ["Cl", "4e", 0, 0, 0.2747], ["Cl", "8i", 0.2765, 0, 0], ["Cl", "8j", 0.2642, 0.5, 0]], "relaxed_in": "r²SCAN+U+rVV10 (U = 1 eV on Cr)", "starting_structure": "a calculated one from the Alexandria database"}, "ground_state": {"method": "r²SCAN+U+rVV10", "program": "dft", "energy_above_hull_meV_per_atom": 8}, "notes_on_the_results": {"notes": ["By their coarse meshes of k-points, the list's energies can be several meV off.", "The crystal's relaxation began in space group Im-3m with 20 atoms in the primitive cell, and didn't keep that symmetry.", "The pairs that Cl bridges at over 140° are Cr–Cl–Cr at 5.12 Å (180°) and 5.19 Å (180°).", "This is the lowest state found from six collinear starts. The list's distances and energies, per Cr, are from rougher runs with fewer k-points, on the structure to which parallel spins first relaxed. With the two compared states relaxed and with the full k-points, the best other state of short period (spins opposed in 1/3 of the pairs at 5.15 Å and 2/3 at 7.28 Å) lies 8.2 meV per Cr higher. An order that turns over less often, as with two layers up and two down, or unevenly, as with one spin in four, lies closer to parallel spins, at +4.6 meV per Cr with the full k-points, but isn't counted as the best other state. The gap depends on the magnetic order: on the k-points of the final runs in r²SCAN+U+rVV10, an order with opposed spins at +8.2 meV per Cr has a gap about 0.7 eV wider than the given order's. The list leaves out further states, from +109 up.", "Parallel spins gain 14.6 meV per Cr by a distortion that changes the crystal's symmetry, to which an opposed order led, and the comparison allows for that.", "The electrons with a U may settle in several states, and this is the lowest that a search found in this cell. The orbitals with a U have less symmetry than the starting structure, and the atoms were free to follow."]}}